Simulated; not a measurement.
{"material": "amorphous Ge₁₉Se₇₂S₉", "nominal_atomic_percent": {"Ge": 19.0, "S": 9.0, "Se": 72.0}, "how_its_cells_were_made": "A learned potential (a NEP) cooled 6 melts of about 100 atoms (starting temperature 1200 K) at 0.7 K/ps, under 0.3 GPa, and another, PET-MAD, annealed them. VASP, in r²SCAN+rVV10 without spin, then relaxed each glass's atoms and volume at 0 K. The melts were cooled under a load, which was chosen to bring six trial glasses near their measured densities. So fast a quench leaves more disorder than a real glass has, and the composition may really crystallise or unmix.", "cell": "Number 1 of 6. One cell's values scatter about the glass's.", "atoms_in_the_cell": {"Ge": 19, "S": 9, "Se": 72}, "structure": {"method": "A learned potential's quench, last relaxed in r²SCAN+rVV10 by our DFT code.", "cubic_cell_side_angstrom": 14.498, "positions_angstrom": {"Ge": [[12.9, 10.56, 11.7], [9.19, 3.42, 5.59], [6.91, 3.49, 0.12], [5.58, 3.68, 3.54], [2.23, 6.62, 7.26], [1.71, 1.78, 10.66], [5.79, 6.69, 4.05], [2.36, 0.97, 5.62], [1.39, 3.68, 12.94], [0.73, 6.2, 0.84], [0.27, 8.89, 9.26], [0.27, 1.0, 2.96], [5.16, 7.45, 7.57], [9.81, 3.83, 12.85], [9.75, 12.23, 2.2], [9.21, 9.32, 1.18], [11.62, 12.84, 9.48], [8.42, 6.81, 14.06], [9.37, 0.05, 4.89]], "S": [[2.9, 2.63, 7.08], [9.67, 0.58, 7.08], [12.9, 8.7, 10.46], [7.26, 5.12, 3.27], [9.14, 2.0, 3.84], [4.1, 5.49, 7.81], [3.1, 10.88, 3.79], [11.78, 2.77, 12.45], [10.33, 11.06, 9.91]], "Se": [[6.02, 14.11, 10.78], [0.85, 5.89, 5.41], [10.6, 11.03, 12.13], [11.86, 12.68, 7.11], [9.25, 3.43, 0.62], [4.13, 13.87, 5.64], [4.24, 9.22, 12.87], [0.06, 9.98, 7.13], [12.96, 5.7, 1.38], [14.09, 5.14, 12.31], [6.31, 5.72, 14.06], [11.92, 6.95, 7.39], [3.11, 11.75, 5.8], [8.45, 7.82, 9.0], [6.21, 7.93, 9.68], [9.56, 7.04, 1.64], [6.57, 11.45, 8.15], [1.31, 13.43, 2.55], [11.22, 5.64, 9.2], [7.12, 12.59, 14.34], [8.68, 13.94, 0.96], [11.06, 10.78, 0.79], [11.07, 0.68, 12.46], [8.93, 5.47, 8.81], [7.68, 12.91, 9.69], [8.01, 11.51, 6.36], [0.85, 6.6, 9.19], [2.89, 12.53, 12.88], [0.93, 3.46, 7.51], [9.96, 5.45, 4.68], [2.19, 4.32, 0.59], [7.82, 9.09, 13.75], [13.73, 12.48, 10.54], [5.88, 2.1, 5.32], [13.92, 12.17, 2.02], [8.39, 10.48, 3.07], [3.89, 5.26, 4.04], [12.25, 10.38, 6.92], [3.1, 3.6, 11.26], [10.07, 6.17, 12.47], [7.07, 3.53, 6.74], [0.7, 1.4, 12.8], [13.1, 3.88, 2.79], [13.89, 12.54, 14.21], [6.91, 7.53, 5.98], [14.31, 10.29, 13.56], [3.92, 14.2, 14.18], [4.86, 0.95, 9.21], [3.33, 8.29, 10.9], [13.39, 2.0, 1.32], [4.8, 11.36, 12.06], [0.57, 7.1, 13.14], [2.04, 10.16, 10.22], [0.36, 14.37, 6.27], [3.28, 8.67, 6.74], [5.5, 8.4, 2.37], [2.75, 14.49, 9.47], [14.32, 2.37, 9.34], [10.82, 2.48, 7.05], [2.22, 2.2, 3.59], [5.4, 2.39, 1.57], [1.85, 7.77, 2.27], [8.02, 3.19, 11.38], [10.47, 0.34, 10.2], [6.73, 1.91, 12.87], [13.41, 1.1, 4.91], [12.13, 5.44, 5.61], [0.48, 7.83, 4.16], [5.31, 10.39, 3.54], [5.15, 12.81, 1.11], [7.37, 13.27, 4.88], [11.12, 13.36, 3.77]]}}, "density": {"method": "The volume that VASP's r²SCAN+rVV10 gave after the learned potential's quench.", "known_error": "It was about 4% under the measured density in 32 chalcogenide glasses and films.", "g_per_cm3": 4.01}, "thermal_conductivity": {"method": "Calculated by the harmonic theory of Allen and Feldman, in r²SCAN+rVV10 without spin, by our plane-wave PAW DFT code. That relaxed the cell's atoms again at its volume, to 0.003 eV/Å, and found its force constants by perturbation theory, at 300 eV and Γ. They were interpolated to 4×4×4 wavevectors, with the long-ranged forces of the Born charges. A mode's diffusivity sums its couplings to the others by the heat flux, and we gave that sum's delta function a Gaussian's standard deviation of 0.4 meV, which is four spacings of the lower half of the modes. The modes have Bose–Einstein statistics, and the structure is frozen at every temperature. Anharmonicity, the long free paths of sound waves, any electrons' heat and a film's interfaces are left out.", "known_error": "It usually reads low, and it failed its check on changes. For about 35 chalcogenide glasses and films at room temperature, it gave a median of about 0.75 of the measured value, and 0.6 to 1.15 for eight in ten. Most bulk selenides read about 0.7, as did Ge₂Sb₂Te₅, the best-measured film, while one laboratory's films and two Te-rich glasses mostly read high. It followed the changes among bulk Ge–Ga–Se glasses, but among like tellurides it did worse than assuming none. Other temperatures are unchecked, and many such glasses soften or crystallise below 600 K.", "at_300_k_w_per_m_k": 0.13, "along_x_y_and_z_at_300_k_w_per_m_k": [0.109, 0.137, 0.145], "by_temperature_w_per_m_k": {"100 K": 0.119, "150 K": 0.125, "200 K": 0.128, "250 K": 0.13, "300 K": 0.13, "400 K": 0.131, "500 K": 0.132, "600 K": 0.132}}, "dielectric_response": {"method": "Perturbation theory in r²SCAN+rVV10 by our DFT code, on one shifted k-point, with the ions' part from the harmonic modes at Γ. One soft mode can dominate that part in a cell.", "known_error": "These weren't checked against measurements, and defect levels in a quenched cell's gap can inflate them. In 99 chalcogenide cells the electronic constant was a median 6% above that of a method in VASP, and the static one 9%.", "electronic_dielectric_constant": 6.16, "static_dielectric_constant": 7.64, "mean_born_charges_e": {"Ge": 2.37, "S": -1.21, "Se": -0.47}}, "run_times": ["r²SCAN+rVV10 relaxation, perturbation theory with a field and Allen–Feldman sums in our DFT code (100 atoms): 1,316 s on 16 vCPUs (Intel Xeon)."]}